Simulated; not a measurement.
{"series": "on hydroxylated monoclinic HfO₂(-111), with 2.3 terminal OH and 2.3 bridging OH per nm²: SbL₃ binds at O–H and loses L as HL", "what_changes": "the ligand L", "about": "These values are gathered from the members' own records, and the series may have further members that aren't given here. A pair of members is compared in the methods that have both. The methods disagree on it if two put it in opposite orders, each by more than any stated margin, and it's otherwise too close to tell if one is within that margin. Signs are counted likewise. A percentage is null where the mean size is within the margin. Agreement between methods doesn't show that they're right.", "quantities": [{"quantity": "the barrier from the lowest earlier minimum on the surface to the saddle, in eV"}, {"quantity": "the largest rise on the whole way from the reactants to the products, any desorption included, in eV", "methods_and_checks": ["Plane-wave PAW DFT on slabs in the DFT code, with no zero-point terms. A learned potential proposed the structures, r²SCAN+rVV10 converged them, and any other method is a single point on those. This sort of step missed our check against measurements. Against 4 measured apparent activation energies, of silanes with silica's OH and of water with Al–CH₃, with zero-point terms added, r²SCAN+rVV10 was off by 0.27 eV on average (31% of their mean size), and too low in 2. On the same structures the error was 0.26 eV (30%) in HSE06-D3(BJ), 0.28 eV (33%) in rev-vdW-DF2, 0.48 eV (56%) in RPBE. Of 5 differences over 0.3 eV between those cases, r²SCAN+rVV10 had the right sign in 3, and was off by 0.45 eV (55%) on average. One reference was measured in supercritical CO₂, and one is our slope through two measured rates. No barrier of a metal precursor, or on a nitride, was checked. As a rough test of energies, one molecule's ligand exchanges in r²SCAN+rVV10 released this share of a whole cycle's measured heat, which includes the film's condensation: 72% for Al₂O₃. RPBE has no dispersion term, so can put a state that dispersion binds, as it does a large adsorbed molecule, far too high. The methods' agreement is therefore also counted without it."], "members": [{"member": "NMe₂", "note": "Its own record lists a doubt. It counts from the gas bound at another site.", "r²SCAN+rVV10": 0.34, "HSE06-D3(BJ)": 0.39, "rev-vdW-DF2": 0.29, "RPBE": 0.61, "ωB97M-V": 0.45}, {"member": "OEt", "note": "Its own record lists a doubt. Its largest rise ends at a product far above its lowest.", "r²SCAN+rVV10": 1.36, "HSE06-D3(BJ)": 1.27, "rev-vdW-DF2": 1.17, "RPBE": 0.43, "ωB97M-V": 1.3}], "agreement": {"margin": 0.03, "all methods but RPBE": {"on_each_member's_sign": {"agree": 2, "disagree": 0}, "on_each_pair's_order": {"agree": 1, "disagree": 0}}, "all methods": {"on_each_member's_sign": {"agree": 2, "disagree": 0}, "on_each_pair's_order": {"agree": 0, "disagree": 1}}, "HSE06-D3(BJ) against r²SCAN+rVV10": {"on_each_member's_sign": {"agree": 2, "disagree": 0}, "on_each_pair's_order": {"agree": 1, "disagree": 0}, "mean_difference": -0.02, "mean_absolute_difference_as_percent_of_the_mean_size": 8.2, "mean_absolute_difference_in_changes_between_members_as_percent_of_their_mean_size": 13.7}, "rev-vdW-DF2 against r²SCAN+rVV10": {"on_each_member's_sign": {"agree": 2, "disagree": 0}, "on_each_pair's_order": {"agree": 1, "disagree": 0}, "mean_difference": -0.12, "mean_absolute_difference_as_percent_of_the_mean_size": 14.1, "mean_absolute_difference_in_changes_between_members_as_percent_of_their_mean_size": 13.7}, "ωB97M-V against r²SCAN+rVV10": {"on_each_member's_sign": {"agree": 2, "disagree": 0}, "on_each_pair's_order": {"agree": 1, "disagree": 0}, "mean_difference": 0.025, "mean_absolute_difference_as_percent_of_the_mean_size": 10.0, "mean_absolute_difference_in_changes_between_members_as_percent_of_their_mean_size": 16.7}, "RPBE against r²SCAN+rVV10": {"on_each_member's_sign": {"agree": 2, "disagree": 0}, "on_each_pair's_order": {"agree": 0, "disagree": 1}, "mean_difference": -0.33, "mean_absolute_difference_as_percent_of_the_mean_size": 70.6, "mean_absolute_difference_in_changes_between_members_as_percent_of_their_mean_size": 117.6}}}, {"quantity": "the saddle's energy from the gas, in eV"}, {"quantity": "the adsorption energy, in eV", "methods_and_checks": ["Plane-wave PAW DFT on slabs in the DFT code, with no zero-point terms. A learned potential proposed the structures, r²SCAN+rVV10 converged them, and any other method is a single point on those. This sort of step missed our check against measurements. Against 4 measured apparent activation energies, of silanes with silica's OH and of water with Al–CH₃, with zero-point terms added, r²SCAN+rVV10 was off by 0.27 eV on average (31% of their mean size), and too low in 2. On the same structures the error was 0.26 eV (30%) in HSE06-D3(BJ), 0.28 eV (33%) in rev-vdW-DF2, 0.48 eV (56%) in RPBE. Of 5 differences over 0.3 eV between those cases, r²SCAN+rVV10 had the right sign in 3, and was off by 0.45 eV (55%) on average. One reference was measured in supercritical CO₂, and one is our slope through two measured rates. No barrier of a metal precursor, or on a nitride, was checked. As a rough test of energies, one molecule's ligand exchanges in r²SCAN+rVV10 released this share of a whole cycle's measured heat, which includes the film's condensation: 72% for Al₂O₃. RPBE has no dispersion term, so can put a state that dispersion binds, as it does a large adsorbed molecule, far too high. The methods' agreement is therefore also counted without it."], "members": [{"member": "NMe₂", "note": "Its own record lists a doubt.", "r²SCAN+rVV10": -1.75, "HSE06-D3(BJ)": -1.94, "rev-vdW-DF2": -1.48, "RPBE": 0.45, "ωB97M-V": -1.83}, {"member": "OEt", "note": "Its own record lists a doubt. In its adsorbed state a bond of the surface's own has already changed. Its largest rise ends at a product far above its lowest.", "r²SCAN+rVV10": -2.5, "HSE06-D3(BJ)": -2.61, "rev-vdW-DF2": -2.09, "RPBE": -0.21, "ωB97M-V": -2.5}], "agreement": {"margin": 0.03, "all methods but RPBE": {"on_each_member's_sign": {"agree": 2, "disagree": 0}, "on_each_pair's_order": {"agree": 1, "disagree": 0}}, "all methods": {"on_each_member's_sign": {"agree": 1, "disagree": 1}, "on_each_pair's_order": {"agree": 1, "disagree": 0}}, "HSE06-D3(BJ) against r²SCAN+rVV10": {"on_each_member's_sign": {"agree": 2, "disagree": 0}, "on_each_pair's_order": {"agree": 1, "disagree": 0}, "mean_difference": -0.15, "mean_absolute_difference_as_percent_of_the_mean_size": 7.1, "mean_absolute_difference_in_changes_between_members_as_percent_of_their_mean_size": 10.7}, "rev-vdW-DF2 against r²SCAN+rVV10": {"on_each_member's_sign": {"agree": 2, "disagree": 0}, "on_each_pair's_order": {"agree": 1, "disagree": 0}, "mean_difference": 0.34, "mean_absolute_difference_as_percent_of_the_mean_size": 16.0, "mean_absolute_difference_in_changes_between_members_as_percent_of_their_mean_size": 18.7}, "ωB97M-V against r²SCAN+rVV10": {"on_each_member's_sign": {"agree": 2, "disagree": 0}, "on_each_pair's_order": {"agree": 1, "disagree": 0}, "mean_difference": -0.04, "mean_absolute_difference_as_percent_of_the_mean_size": 1.9, "mean_absolute_difference_in_changes_between_members_as_percent_of_their_mean_size": 10.7}, "RPBE against r²SCAN+rVV10": {"on_each_member's_sign": {"agree": 1, "disagree": 1}, "on_each_pair's_order": {"agree": 1, "disagree": 0}, "mean_difference": 2.25, "mean_absolute_difference_as_percent_of_the_mean_size": 105.6, "mean_absolute_difference_in_changes_between_members_as_percent_of_their_mean_size": 12.0}}}, {"quantity": "the reaction energy, in eV", "methods_and_checks": ["Plane-wave PAW DFT on slabs in the DFT code, with no zero-point terms. A learned potential proposed the structures, r²SCAN+rVV10 converged them, and any other method is a single point on those. This sort of step missed our check against measurements. Against 4 measured apparent activation energies, of silanes with silica's OH and of water with Al–CH₃, with zero-point terms added, r²SCAN+rVV10 was off by 0.27 eV on average (31% of their mean size), and too low in 2. On the same structures the error was 0.26 eV (30%) in HSE06-D3(BJ), 0.28 eV (33%) in rev-vdW-DF2, 0.48 eV (56%) in RPBE. Of 5 differences over 0.3 eV between those cases, r²SCAN+rVV10 had the right sign in 3, and was off by 0.45 eV (55%) on average. One reference was measured in supercritical CO₂, and one is our slope through two measured rates. No barrier of a metal precursor, or on a nitride, was checked. As a rough test of energies, one molecule's ligand exchanges in r²SCAN+rVV10 released this share of a whole cycle's measured heat, which includes the film's condensation: 72% for Al₂O₃. RPBE has no dispersion term, so can put a state that dispersion binds, as it does a large adsorbed molecule, far too high. The methods' agreement is therefore also counted without it."], "members": [{"member": "NMe₂", "note": "Its own record lists a doubt. In RPBE another of its products lies lower.", "r²SCAN+rVV10": -2.32, "HSE06-D3(BJ)": -2.43, "rev-vdW-DF2": -1.98, "RPBE": -0.36, "ωB97M-V": -2.44}, {"member": "OEt", "note": "Its own record lists a doubt. Its largest rise ends at a product far above its lowest.", "r²SCAN+rVV10": -1.8, "HSE06-D3(BJ)": -1.97, "rev-vdW-DF2": -1.52, "RPBE": -0.51, "ωB97M-V": -1.85}], "agreement": {"margin": 0.03, "all methods but RPBE": {"on_each_member's_sign": {"agree": 2, "disagree": 0}, "on_each_pair's_order": {"agree": 1, "disagree": 0}}, "all methods": {"on_each_member's_sign": {"agree": 2, "disagree": 0}, "on_each_pair's_order": {"agree": 0, "disagree": 1}}, "HSE06-D3(BJ) against r²SCAN+rVV10": {"on_each_member's_sign": {"agree": 2, "disagree": 0}, "on_each_pair's_order": {"agree": 1, "disagree": 0}, "mean_difference": -0.14, "mean_absolute_difference_as_percent_of_the_mean_size": 6.8, "mean_absolute_difference_in_changes_between_members_as_percent_of_their_mean_size": 11.5}, "rev-vdW-DF2 against r²SCAN+rVV10": {"on_each_member's_sign": {"agree": 2, "disagree": 0}, "on_each_pair's_order": {"agree": 1, "disagree": 0}, "mean_difference": 0.31, "mean_absolute_difference_as_percent_of_the_mean_size": 15.0, "mean_absolute_difference_in_changes_between_members_as_percent_of_their_mean_size": 11.5}, "ωB97M-V against r²SCAN+rVV10": {"on_each_member's_sign": {"agree": 2, "disagree": 0}, "on_each_pair's_order": {"agree": 1, "disagree": 0}, "mean_difference": -0.085, "mean_absolute_difference_as_percent_of_the_mean_size": 4.1, "mean_absolute_difference_in_changes_between_members_as_percent_of_their_mean_size": 13.5}, "RPBE against r²SCAN+rVV10": {"on_each_member's_sign": {"agree": 2, "disagree": 0}, "on_each_pair's_order": {"agree": 0, "disagree": 1}, "mean_difference": 1.62, "mean_absolute_difference_as_percent_of_the_mean_size": 78.9, "mean_absolute_difference_in_changes_between_members_as_percent_of_their_mean_size": 128.8}}}]}